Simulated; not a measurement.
{"formula": "C18H6Br2Cl6N", "space_group": "P-1", "property": "relaxed structure and formation energy", "method": {"name": "r²SCAN+rVV10", "program": "dft", "known_error": "On molecular and organic crystals with hydrogen in our tests, none with a Hubbard U, it put 14 formation energies 0.1 eV per atom below their measured enthalpies, and made volumes 5% too small, on average. Its competing phases and elements may have used any of our builds. Put on one zero, their energies agreed within 0.13 meV per atom in nine of ten, but about one magnetic run in fifty ended in another state."}, "notes": ["The hull is built from a list of measured and predicted phases of these elements, in the same method. Most of those were relaxed by a learned potential and then loosely by DFT, which in a few left the potential's cell as it was.", "The cohesive energy is relative to free atoms, and not to free molecules.", "An organic compound can lie far above the hull and still keep, since its bonds change only over high barriers.", "The groups are judged by their atoms' distances, and leave out bonds to metals.", "A label such as C1 counts that element's sites, in the structure's order.", "The formation energy is relative to graphite, H₂ molecules, N₂ molecules, solid Br₂ and Cl₂ molecules.", "Our list of phases has no other structure of this formula, so none was compared.", "r²SCAN+rVV10 can choose the wrong magnetic order, or give one to a crystal that really has none."], "caution": "Some of these results are doubtful; see the notes after them.", "values": {"formation_energy_eV_per_atom": 0.04, "energy_above_hull_meV_per_atom": 283, "cohesive_energy_eV_per_atom": 5.06, "band_gap_eV": 1.31, "gap_is_direct": false, "least_direct_gap_eV": 1.34, "density_g_per_cm3": 2.07, "volume_Å3_per_atom": 14.8, "magnetic_order": "antiferromagnetic", "kind_of_order_is_decided_in_this_method": false, "net_moment_μB_per_formula_unit": 0.0, "covalent_groups_of_non_metals_per_formula_unit": {"C18H6Br2Cl6N": 1}, "dimensions_of_bonding": 0, "is_polar": false, "nearest_neighbours_Å": {"C–H": 1.08, "C–N": 1.33, "C–C": 1.38, "C–Cl": 1.72, "C–Br": 1.89}, "neighbours": {"C1 and C8": "1 H at 1.08 to 1.09 Å, 1 N at 1.33 Å and 1 C at 1.39 Å (N–C–C 123°)", "C2 and C13": "2 C at 1.39 to 1.41 Å (121 to 122° apart) and 1 Br at 1.89 Å", "C3, C4, C11, C14, C16 and C17": "2 C at 1.38 to 1.42 Å (121 to 124° apart) and 1 Cl at 1.72 to 1.74 Å", "C5, C7, C15 and C18": "1 H at 1.08 Å and 2 C at 1.38 to 1.39 Å (C–C–C 118 to 119°)", "C6, C10 and C12": "3 C at 1.41 to 1.46 Å", "C9": "3 C (1 at 1.45 and 2 at 1.46 Å)", "H1, H2, H3, H4, H5 and H6": "1 C at 1.08 to 1.09 Å", "N": "2 C at 1.33 Å (118° apart)", "Br1 and Br2": "1 C at 1.89 Å", "Cl1, Cl2, Cl3, Cl4, Cl5 and Cl6": "1 C at 1.72 to 1.74 Å"}, "lowest_mixture_of_other_formulas": [{"formula": "C", "share_of_atoms": 0.515}, {"formula": "NH4(HCl)3Cl", "space_group": "R3c", "share_of_atoms": 0.242, "formation_energy_eV_per_atom": -0.674, "structure_is_by_analogy": true}, {"formula": "C2Cl6", "space_group": "Pnma", "share_of_atoms": 0.121, "formation_energy_eV_per_atom": -0.301, "structure_is_from": "the Materials Project"}, {"formula": "NH4Cl", "space_group": "P-43m", "share_of_atoms": 0.061, "formation_energy_eV_per_atom": -0.706, "structure_is_from": "the Materials Project"}, {"formula": "Br2", "share_of_atoms": 0.061}], "energy_above_that_mixture_meV_per_atom": 283}, "structure": {"cell": {"a": 7.366, "b": 10.665, "c": 12.604, "alpha": 81.5, "beta": 87.44, "gamma": 86.31}, "sites": [["C", "2i", 0.0228, 0.3981, 0.3463], ["C", "2i", 0.0257, 0.4736, 0.6803], ["C", "2i", 0.1396, 0.2911, 0.9765], ["C", "2i", 0.162, 0.0807, 0.7363], ["C", "2i", 0.1605, 0.9931, 0.6658], ["C", "2i", 0.1772, 0.431, 0.7432], ["C", "2i", 0.1744, 0.2578, 0.0843], ["C", "2i", 0.2188, 0.6565, 0.7402], ["C", "2i", 0.2248, 0.2969, 0.7805], ["C", "2i", 0.2322, 0.2024, 0.7084], ["C", "2i", 0.235, 0.0238, 0.5629], ["C", "2i", 0.2624, 0.2602, 0.8943], ["C", "2i", 0.2751, 0.5303, 0.7706], ["C", "2i", 0.308, 0.2257, 0.6027], ["C", "2i", 0.3101, 0.1397, 0.5306], ["C", "2i", 0.3367, 0.1905, 0.1123], ["C", "2i", 0.4249, 0.1922, 0.9283], ["C", "2i", 0.4641, 0.1572, 0.0355], ["H", "2i", 0.0751, 0.2801, 0.1454], ["H", "2i", 0.0965, 0.9038, 0.6882], ["H", "2i", 0.1429, 0.3684, 0.3924], ["H", "2i", 0.2969, 0.7309, 0.7626], ["H", "2i", 0.3725, 0.1627, 0.4516], ["H", "2i", 0.4082, 0.8936, 0.9421], ["N", "2i", 0.071, 0.6922, 0.6839], ["Br", "2i", 0.1313, 0.6386, 0.3665], ["Br", "2i", 0.4976, 0.5019, 0.8424], ["Cl", "2i", 0.0562, 0.036, 0.8608], ["Cl", "2i", 0.074, 0.6388, 0.0543], ["Cl", "2i", 0.232, 0.9162, 0.4735], ["Cl", "2i", 0.378, 0.1443, 0.2465], ["Cl", "2i", 0.4167, 0.3639, 0.5585], ["Cl", "2i", 0.4091, 0.8439, 0.1651]], "relaxed_in": "r²SCAN+rVV10", "before_relaxation": {"source": "a measured one from the Crystallography Open Database", "space_group": "P-1", "cell": {"a": 7.461, "b": 10.846, "c": 12.66, "alpha": 81.52, "beta": 88.76, "gamma": 87.73}, "sites": [["C", "2i", 0.021, 0.407, 0.34], ["C", "2i", 0.024, 0.47, 0.6815], ["C", "2i", 0.148, 0.287, 0.9804], ["C", "2i", 0.156, 0.082, 0.7362], ["C", "2i", 0.163, 0.995, 0.6651], ["C", "2i", 0.174, 0.426, 0.744], ["C", "2i", 0.18, 0.249, 0.086], ["C", "2i", 0.217, 0.648, 0.742], ["C", "2i", 0.222, 0.2946, 0.7836], ["C", "2i", 0.228, 0.2055, 0.7092], ["C", "2i", 0.237, 0.028, 0.5643], ["C", "2i", 0.265, 0.257, 0.8971], ["C", "2i", 0.275, 0.5251, 0.773], ["C", "2i", 0.304, 0.228, 0.6067], ["C", "2i", 0.305, 0.145, 0.534], ["C", "2i", 0.344, 0.189, 0.1131], ["C", "2i", 0.422, 0.1936, 0.9304], ["C", "2i", 0.462, 0.158, 0.039], ["H", "2i", 0.093, 0.2638, 0.1396], ["H", "2i", 0.1175, 0.9142, 0.6855], ["H", "2i", 0.1279, 0.3839, 0.379], ["H", "2i", 0.2885, 0.7115, 0.7614], ["H", "2i", 0.3513, 0.1684, 0.4633], ["H", "2i", 0.4292, 0.8875, 0.9408], ["N", "2i", 0.072, 0.684, 0.688], ["Br", "2i", 0.1333, 0.6429, 0.364], ["Br", "2i", 0.4931, 0.5, 0.8459], ["Cl", "2i", 0.0531, 0.0373, 0.8584], ["Cl", "2i", 0.0653, 0.6451, 0.0511], ["Cl", "2i", 0.2375, 0.9195, 0.4763], ["Cl", "2i", 0.3893, 0.1408, 0.2474], ["Cl", "2i", 0.408, 0.3661, 0.5611], ["Cl", "2i", 0.4155, 0.8426, 0.1634]]}}, "measured": ["Measured at 113 K: a = 7.461 Å, b = 10.846 Å, c = 12.660 Å, α = 81.52°, β = 88.76° and γ = 87.73° (Hattori et al., RSC Adv., 2015; COD 7221686). The relaxed volume is 3.5% smaller. In the measured cell, the relaxed fractional coordinates put every atom but H within 0.12 Å of its measured place, and every H within 0.25 Å. A measured place of H is often rough, above all where it was found with X-rays, which hardly see H and put it too near the atom that it is bonded to."], "notes_on_the_results": {"notes": ["DFT reaches this structure both by itself and after a learned potential has taken the relaxation's first steps. No distortion of lower symmetry was looked for, except any that an order of spins or orbitals brings, so the crystal may be unstable against one.", "The strongest bonds, judged by their lengths, form separate C₁₈H₆NBr₂Cl₆ groups, and the shortest contact between those is H–N at 2.29 Å. Between atoms other than H it is C–N at 3.29 Å.", "The magnetic order is undecided, since the lowest states are too close to rank with confidence. The spins lie 7.4 Å or more apart and hardly couple, so they would be paramagnetic at all but the lowest temperatures.", "The gap depends on the order: in r²SCAN+rVV10 and on the same k-points, another state, with a net moment of 1.0 μB per formula unit, has a gap that is 0.09 eV narrower.", "The band gap is indirect, from the zone-boundary point k = (0, 0, 0.5) to the zone-boundary point k = (0.5, 0.5, 0). The least direct gap lies at the zone-boundary point k = (0, 0, 0.5). Here k is in the reciprocal axes of the conventional cell.", "Where a spin is spread over several atoms, as here, the gap in r²SCAN+rVV10 was typically about half of HSE06's in our tests."]}, "run_times": {"relaxation_and_ground_state": ["The learned potential PET-MAD, first guess at the structure, which DFT may not use (66 atoms): 62 s on 4 vCPUs (AMD EPYC).", "r²SCAN+rVV10 single point, 23 runs: from 8 s (66 atoms, 8 k-points, light settings) to 80 s (132 atoms, 4 k-points, spin-polarised, light settings) on 16 vCPUs, summing to 9.7 min.", "r²SCAN+rVV10 relaxation, 5 runs (66 atoms, spin-polarised): from 25 s (12 k-points, 2 steps) to 90 s (45 k-points, 2 steps) on 16 vCPUs, summing to 5.0 min.", "r²SCAN+rVV10 single point with band energies, 2 runs (66 atoms, 45 k-points, spin-polarised): 2.0 min (bands at 69 k-points) and 2.6 min (bands at 45 k-points) on 16 vCPUs (AMD EPYC).", "Together these used 5.2 vCPU-hours."]}}